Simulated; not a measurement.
{"formula": "Sr3Cr(BO3)3", "space_group": "R-3", "property": "dielectric response", "method": {"name": "r²SCAN+U (U = 1 eV on Cr) finite displacements for the vibrations and the Born charges, by forces and Berry phases, and HSE06 perturbation theory for the electronic permittivity, at 0 K, in its magnetic order", "program": "dft", "known_error": "In our tests of this method on magnetic insulators in which HSE06 gave a value, most of them with a U, the electronic permittivity was typically 5% from the measured one (12 crystals, whose mean errors reached 10%), and the static one typically 7% (15, many measured at room temperature, whose mean errors reached 21%)."}, "notes": ["Perturbation theory here doesn't take r²SCAN with spin, so the electronic permittivity is HSE06's, on the same structure.", "The indices and the reflectance, at normal incidence, hold well below the gap and above the vibrations, and the polarisability is by Clausius and Mossotti's relation. A single permittivity is a mean over directions, and the single index and the reflectance follow from the mean electronic permittivity. The principal indices are listed lowest first, and the birefringence is their spread.", "Tensors have x along a and y in the plane of a and b, and a Born tensor is that of the atom at its site's listed position, with a row for each direction of the field. An element's sites are numbered in the structure's order.", "The listed frequencies are harmonic, at Γ and transverse, with each degenerate set given once. Stability away from Γ wasn't calculated.", "The remaining notes are on the crystal's structure and ground state.", "In our tests on oxides, the gap in r²SCAN with a U missed measured ones by 0.5 eV on average, and was about as often too wide as too narrow.", "r²SCAN+U can choose the wrong magnetic order, or give one to a crystal that really has none."], "caution": "The crystal's structure or ground state is in some doubt; see the notes after the results.", "values": {"static_permittivity": 9.56, "electronic_permittivity": 3.17, "ionic_permittivity": 6.39, "refractive_index": 1.78, "principal_refractive_indices": [1.763, 1.763, 1.813], "birefringence": 0.049, "reflectance_below_the_gap": 0.079, "electronic_polarisability_Å3_per_formula_unit": 18.7, "static_permittivity_tensor": [[9.31, 0, 0], [0, 9.31, 0], [0, 0, 10.0]], "electronic_permittivity_tensor": [[3.11, 0, 0], [0, 3.11, 0], [0, 0, 3.29]], "born_charges_e": [{"site": "Sr", "mean": 2.54, "tensor": [[2.7, 0.3, 0.02], [0.29, 2.59, 0.05], [0.06, -0.12, 2.34]]}, {"site": "Cr1", "mean": 3.08, "tensor": [[2.67, -0.14, 0], [0.14, 2.67, 0], [0, 0, 3.91]]}, {"site": "Cr2", "mean": 3.1, "tensor": [[2.85, -0.12, 0], [0.12, 2.85, 0], [0, 0, 3.61]]}, {"site": "B", "mean": 2.19, "tensor": [[1.97, -0.83, -0.03], [-1.06, 1.6, -0.4], [-0.37, -0.18, 2.99]]}, {"site": "O1", "mean": -1.94, "tensor": [[-2.07, 0.43, -0.19], [0.67, -2.02, 0.34], [-0.17, 0.23, -1.73]]}, {"site": "O2", "mean": -1.9, "tensor": [[-2.01, 0.06, -0.46], [0.04, -1.58, 0.03], [-0.66, 0.04, -2.12]]}, {"site": "O3", "mean": -1.92, "tensor": [[-1.42, 0.19, -0.24], [0.14, -1.6, 0.58], [-0.12, 0.6, -2.73]]}], "infrared_active_frequencies_cm-1": [110, 114, 139, 152, 167, 173, 197, 198, 238, 251, 256, 259, 275, 311, 314, 349, 365, 380, 397, 419, 578, 586, 617, 635, 744, 747, 930, 935, 1189, 1212, 1278, 1292], "permittivity_that_each_adds": [0.27, 0.49, 0.57, 0.69, 0.08, 0.01, 1.55, 0.05, 0.27, 0.08, 0.4, 0.0, 0.05, 0.0, 0.05, 0.32, 0.38, 0.13, 0.1, 0.23, 0.02, 0.0, 0.0, 0.02, 0.14, 0.01, 0.0, 0.0, 0.26, 0.04, 0.17, 0.01], "other_optical_frequencies_cm-1": [104, 112, 125, 138, 158, 171, 173, 212, 217, 232, 254, 259, 293, 296, 322, 358, 358, 452, 573, 588, 619, 620, 756, 760, 934, 940, 1202, 1279, 1297, 1312], "highest_polar_longitudinal_frequency_cm-1": 1346}, "structure": {"cell": {"a": 11.969, "c": 9.011}, "sites": [["Sr", "18f", 0.0391, 0.4722, 0.3049], ["Cr", "3a", 0, 0, 0], ["Cr", "3b", 0, 0, 0.5], ["B", "18f", 0.054, 0.1845, 0.232], ["O", "18f", 0.0101, 0.2639, 0.1842], ["O", "18f", 0.0257, 0.8801, 0.1374], ["O", "18f", 0.0482, 0.1578, 0.3824]], "relaxed_in": "r²SCAN+U (U = 1 eV on Cr)", "starting_structure": "a guess, made by putting other elements into another crystal's structure, and relaxing or resizing it with learned potentials"}, "ground_state": {"method": "r²SCAN+U", "program": "dft", "energy_above_hull_meV_per_atom": 0, "magnetic_order": "ferromagnetic", "kind_of_order_is_decided_in_this_method": false}, "notes_on_the_results": {"notes": ["Of the 6.39 that the ions add to the mean permittivity, 1.55 comes from the vibration at 197 cm⁻¹ (kinetic energy 54% Sr and 34% O), 0.69 from that at 152 cm⁻¹ (51% Sr, 28% O and 15% Cr) and 0.57 from that at 139 cm⁻¹ (78% Sr and 11% O). The lowest vibration that adds 0.1 or more is at 110 cm⁻¹ (89% Sr), and adds 0.27. The polar vibrations' mean frequency, weighted by what each adds and taken over inverse squares, is 186 cm⁻¹.", "The lowest optical vibration's kinetic energy is 94% Sr, and the highest one's 70% B and 30% O.", "The structure's symmetry forbids piezoelectricity.", "For comparison, the crystal was relaxed again and calculated wholly in PBEsol, with a U of 2.8 eV on Cr. Its volume there is 1.7% smaller. Its gap on the k-mesh is then 2.94 eV. That gives a mean electronic permittivity of 3.60 and a static one of 10.5, with the lowest vibration at 99 cm⁻¹. That relaxation, and any run in PBEsol with phonons or Berry phases, count in this record's times, but not in its values.", "The remaining notes are on the crystal's structure and ground state.", "The magnetic order is undecided, since the lowest states are too close to rank with confidence."]}, "run_times": {"this_property": ["r²SCAN+U finite-difference Γ-point phonons with their ground state (32 atoms, 3×3×3 k-mesh, spin-polarised): 4.7 min on 16 vCPUs (AMD EPYC).", "r²SCAN+U single point with Berry-phase polarisation (32 atoms, 3×3×3 k-mesh, spin-polarised): 34 s on 4 vCPUs (Intel Xeon).", "r²SCAN+U single point with Berry-phase polarisation, 32 runs (32 atoms, 3×3×3 k-mesh, spin-polarised): 12 to 53 s each on 16 vCPUs, summing to 11 min.", "HSE06 single point (32 atoms, 2×2×2 k-mesh, spin-polarised): 23 s on 16 vCPUs (AMD EPYC).", "HSE06 DFPT permittivity and Born charges with their ground state (32 atoms, 2×2×2 k-mesh, further k-points of its own for the field's response, spin-polarised): 4.3 min on 32 vCPUs (Intel Xeon).", "PBEsol+U single point (32 atoms, 3×3×3 k-mesh, spin-polarised): 27 s on 4 vCPUs (Intel Xeon).", "PBEsol+U single point (32 atoms, 5×5×5 k-mesh, spin-polarised): 21 s on 16 vCPUs (Intel Xeon).", "PBEsol+U relaxation (32 atoms, 3×3×3 k-mesh, spin-polarised, 7 steps): 8 s on 16 vCPUs (AMD EPYC).", "PBEsol+U single point with band energies, 2 runs (32 atoms, 5×5×5 k-mesh, spin-polarised): 22 s (bands at 42 k-points) and 30 s (bands at 34 k-points) on 16 vCPUs.", "PBEsol+U DFPT Γ-point phonons, permittivity and Born charges with their ground state (32 atoms, 54 k-points, further k-points of its own for the field's response, spin-polarised): 2.3 min on 16 vCPUs (AMD EPYC).", "Together these used 7.7 vCPU-hours."]}}